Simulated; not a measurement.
{"formula": "C19H19NO", "space_group": "Cc", "property": "orbital make-up of the electronic states", "method": {"name": "r²SCAN+rVV10, with Löwdin's projections of the states", "program": "our DFT code", "known_error": "In our tests on 61 crystals, our DFT code and VASP agreed within 0.05 eV on a centre and 1 point on a share nine times in ten, but another choice of orbitals often changes a share by 10 to 60% of itself, and typically moves a centre by 0.1 eV, or by 0.3 for an early metal's d and 0.7 for a metal's p."}, "notes": ["Our DFT code projects the states on free atoms' orbitals, made orthogonal by Löwdin's method, and our own script averages over energy, so counts and shares are approximate.", "A shell's centre is the mean energy of the middle 80% of its filled states, over all its element's atoms, and its marks are the means around their 10% and 90% points. Its count includes its share of the bonds, so a formally empty shell has one too.", "What a shell has below the lowest energy that is counted, as in the 2s bands of N, O and F, is left out, so its count can be short.", "Energies are from the valence-band top, and states are counted down to −12 eV. A shell may have gaps between its marks, so its centre is a mean and needn't be a level. Weight in a distant band can pull a mark far out, and the centre too.", "The shares of the highest filled and the lowest empty state are means over any states that are degenerate with them. Those within 0.3 eV can differ, since a flatter band nearby can outweigh that state.", "The rest of the states lies in shells that aren't named, such as most elements' outer s, or in no orbital, as between the atoms.", "The remaining notes are on the crystal's structure and ground state.", "In a crystal of molecules, the gap in r²SCAN+rVV10 was typically 35 to 45% narrower than by G₀W₀ in our tests."], "values": {"filled_shells": {"C 2p": {"electrons_per_atom": 2.9, "centre_eV": -4.64, "lower_mark_eV": -9.2, "upper_mark_eV": -1.3}, "H 1s": {"electrons_per_atom": 0.7, "centre_eV": -5.33, "lower_mark_eV": -9.5, "upper_mark_eV": -2.3}, "O 2p": {"electrons_per_atom": 4.4, "centre_eV": -4.56, "lower_mark_eV": -9.2, "upper_mark_eV": -0.7}, "N 2p": {"electrons_per_atom": 3.6, "centre_eV": -3.45, "lower_mark_eV": -9.4, "upper_mark_eV": -0.8}}, "shares_within_0.3_eV_of_the_valence_band_top_percent": {"C 2p": 69, "O 2p": 23, "H 1s": 3, "N 2p": 3, "the rest": 2}, "shares_within_0.3_eV_of_the_conduction_band_bottom_percent": {"C 2p": 69, "N 2p": 23, "H 1s": 2, "the rest": 6}, "shares_of_the_highest_filled_state_percent": {"C 2p": 69, "O 2p": 26, "H 1s": 3, "the rest": 2}, "shares_of_the_lowest_empty_state_percent": {"C 2p": 70, "N 2p": 20, "H 1s": 3, "the rest": 7}}, "structure": {"cell": {"a": 12.096, "b": 10.13, "c": 11.22, "beta": 97.5}, "sites": [["C", "4a", 0, 0.0102, 0], ["C", "4a", 0.0169, 0.3861, 0.8409], ["C", "4a", 0.0316, 0.123, 0.4416], ["C", "4a", 0.0442, 0.4529, 0.4974], ["C", "4a", 0.0638, 0.4211, 0.9562], ["C", "4a", 0.1134, 0.0526, 0.0707], ["C", "4a", 0.1534, 0.1467, 0.4981], ["C", "4a", 0.159, 0.0802, 0.622], ["C", "4a", 0.1947, 0.0851, 0.98], ["C", "4a", 0.2273, 0.0532, 0.4354], ["C", "4a", 0.2638, 0.4672, 0.2545], ["C", "4a", 0.2856, 0.4085, 0.7098], ["C", "4a", 0.3143, 0.3564, 0.2129], ["C", "4a", 0.3597, 0.3955, 0.6257], ["C", "4a", 0.3871, 0.371, 0.1274], ["C", "4a", 0.4126, 0.4949, 0.0832], ["C", "4a", 0.4488, 0.2688, 0.9623], ["C", "4a", 0.4536, 0.0204, 0.2717], ["C", "4a", 0.478, 0.1333, 0.9219], ["H", "4a", 0.0269, 0.112, 0.344], ["H", "4a", 0.0283, 0.2889, 0.8041], ["H", "4a", 0.0789, 0.4221, 0.5867], ["H", "4a", 0.1045, 0.1311, 0.1355], ["H", "4a", 0.115, 0.3524, 0.0135], ["H", "4a", 0.1058, 0.1261, 0.6817], ["H", "4a", 0.1561, 0.1473, 0.9065], ["H", "4a", 0.1796, 0.2496, 0.4976], ["H", "4a", 0.2129, 0.0622, 0.3377], ["H", "4a", 0.2071, 0.4563, 0.3211], ["H", "4a", 0.244, 0.0746, 0.6685], ["H", "4a", 0.2457, 0.3213, 0.7405], ["H", "4a", 0.2674, 0.1376, 0.0244], ["H", "4a", 0.298, 0.2582, 0.2451], ["H", "4a", 0.3154, 0.074, 0.4643], ["H", "4a", 0.368, 0.2952, 0.912], ["H", "4a", 0.3788, 0.2977, 0.5939], ["H", "4a", 0.4158, 0.045, 0.1814], ["H", "4a", 0.4714, 0.4162, 0.4314], ["O", "4a", 0.4338, 0.2591, 0.0874], ["N", "4a", 0.4339, 0.1008, 0.8103]], "relaxed_in": "r²SCAN+rVV10", "starting_structure": "a measured one from the Crystallography Open Database"}, "ground_state": {"method": "r²SCAN+rVV10", "program": "our DFT code", "energy_above_hull_meV_per_atom": 162, "magnetic_order": "none"}, "notes_on_the_results": {"notes": ["The remaining notes are on the crystal's structure and ground state.", "Its volume ends 5% smaller than in the measured structure from which it began. The calculation leaves out thermal and zero-point expansion."]}, "run_times": {"this_property": ["Our DFT code, r²SCAN+rVV10 single point with density of states (80 atoms, 48 k-points, 245-point k-mesh for the density of states): 3.7 min on 16 vCPUs (AMD EPYC)."]}}